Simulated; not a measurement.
{"formula": "Y2TiO5", "space_group": "Pnma", "property": "vacancy", "of": {"defect": "O vacancy", "site": ["O", "4c", 0.2653, 0.25, 0.3836], "charge": 0}, "method": {"name": "r²SCAN supercell, relaxed in a fixed cell", "program": "dft", "known_error": "In 25 pure metals the vacancy's energy was 0.3 eV from the measured one on average and up to 1.1 eV off, and O's in twelve oxides 0.8 eV and up to 1.9; no alloy or metallic compound was checked, and of magnetic compounds only two oxides, whose O vacancies were 0.3 and 0.9 eV too high."}, "notes": ["It is in a supercell of 96 atoms that repeats every 10.3 Å.", "In the compound the chemical potential of O is at most its element's, and wherever it is lower, the vacancy costs less by as much.", "Only the neutral defect was calculated, though in a crystal with a gap a charged one may cost less.", "An element's sites are numbered in the order in which the structure lists them.", "The remaining notes are on the crystal's structure and ground state.", "In a wide-gap oxide of Ti, V, Nb, Ta, Mo or W, the gap in r²SCAN is typically 0 to 15% below the measured edge of absorption, by our tests."], "values": {"formation_energy_with_its_atom_put_in_its_element_eV": 5.92, "the_same_with_no_atom_moved_eV": 6.11, "element_as": "O₂ molecules", "change_of_net_moment_muB": 0.0}, "structure": {"cell": {"a": 10.34, "b": 3.687, "c": 11.242}, "sites": [["Y", "4c", 0.1158, 0.25, 0.2232], ["Y", "4c", 0.1363, 0.25, 0.5563], ["Ti", "4c", 0.1735, 0.25, 0.8809], ["O", "4c", 0.0063, 0.25, 0.846], ["O", "4c", 0.2248, 0.25, 0.0429], ["O", "4c", 0.256, 0.25, 0.7299], ["O", "4c", 0.2653, 0.25, 0.3836], ["O", "4c", 0.4944, 0.25, 0.1052]], "relaxed_in": "r²SCAN", "starting_structure": "a calculated one from the Materials Project"}, "ground_state": {"method": "r²SCAN", "program": "dft", "energy_above_hull_meV_per_atom": 0, "magnetic_order": "none"}, "notes_on_the_results": {"notes": ["Of the sites that DFT relaxed, the cheapest is O4.", "Relaxing moves the nearest atoms: 2 Ti by 0.02 Å outwards on average.", "The crystal's gap in r²SCAN is 3.86 eV, and the vacancy leaves 2.0 electrons in it, about 2.8 eV above the valence band.", "A learned potential (PET-OMat) gave DFT its first guesses, and found no other low minimum by pushing the atoms around this vacancy. Also relaxed: O3, 0.23 eV higher (its largest move is O's 0.41 Å, its shortest new contact is O–Y at 3.07 Å and its highest filled level lies about 2.9 eV above the valence band); O2, 0.61 eV higher (its largest move is O's 0.09 Å and its highest filled level lies about 3.3 eV above the valence band); O5, 1.04 eV higher (its largest move is Y's 0.08 Å and its highest filled level lies about 3.4 eV above the valence band). A further site was relaxed only with that potential, which puts O1 higher, though it can misrank them."]}, "run_times": {"this_property": ["The learned potential PET-OMat, relaxations of a supercell with a vacancy (95 atoms, 5 defect positions): 92 s on 16 vCPUs (AMD EPYC).", "r²SCAN relaxation in a fixed cell, 6 runs (4 k-points): from 26 s (95 atoms, 7 steps) to 48 s (95 atoms, 8 steps) on 16 vCPUs (AMD EPYC), summing to 3.8 min.", "r²SCAN single point, 16 runs: from 7 s (32 atoms, 81 k-points) to 60 s (95 atoms, 3×3×3 k-mesh) on 16 vCPUs (AMD EPYC), summing to 9.4 min.", "r²SCAN single point (32 atoms, 12 k-points): 11 s on 4 vCPUs (AMD EPYC).", "Together these used 3.9 vCPU-hours.", "Its runs, timed or not, include those on the perfect crystal, but not any shared ones behind its element's energy."]}}